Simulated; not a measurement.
{"formula": "YAlO3", "space_group": "Imma", "property": "Bader charges", "method": {"name": "r²SCAN, with Bader's analysis of the density", "program": "our DFT code", "known_error": "In our tests on over 100 crystals, our DFT code's and VASP's mean charges of an element differed by 0.01 e in the median, and by about 0.3 e at most, in perchlorates, where our DFT code's match a calculation with all the electrons."}, "notes": ["A Bader charge is not an oxidation state: in a salt it's usually smaller, and in an alloy it also counts how the atoms share the space.", "Our own script averages the atoms' charges, and gives any maximum of the density on a bond between two like atoms of a non-metal or metalloid to those atoms.", "The remaining notes are on the crystal's structure and ground state.", "The gap in r²SCAN is typically 20 to 30% too narrow, by our tests."], "caution": "The crystal's structure or ground state is in some doubt; see the notes after the results.", "values": {"mean_charges_e": {"Y": 2.23, "Al": 2.6, "O": -1.61}, "mean_basin_volumes_Å3": {"Y": 12.0, "Al": 3.0, "O": 11.9}}, "structure": {"cell": {"a": 5.203, "b": 7.416, "c": 5.243}, "sites": [["Y", "4e", 0, 0.25, 0.487], ["Al", "4a", 0, 0, 0], ["O", "4e", 0, 0.25, 0.9121], ["O", "8g", 0.25, 0.0483, 0.25]], "relaxed_in": "r²SCAN", "starting_structure": "a guess, made by putting other elements into another crystal's structure, and relaxing or resizing it with learned potentials"}, "ground_state": {"method": "r²SCAN", "program": "our DFT code", "energy_above_hull_meV_per_atom": 25, "magnetic_order": "none"}, "notes_on_the_results": {"notes": ["The remaining notes are on the crystal's structure and ground state.", "The crystal lies 25 meV per atom above another structure of this formula, one from the Materials Project in space group Pnma."]}, "run_times": {"this_property": ["Our DFT code, r²SCAN single point with Bader charges (10 atoms, 7×7×7 k-mesh): 7 s on 4 vCPUs (AMD EPYC)."]}}